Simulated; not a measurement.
{"formula": "Ga3AlP4", "space_group": "P-43m", "property": "point defect", "of": {"defect": "Fe on Ga's site"}, "method": {"name": "HSE06 supercell at one k-point, with the atoms relaxed from where r²SCAN left them after a search in PBEsol, and corrected for its size", "program": "VASP 6.6.1, with our DFT code for the band gap and the permittivities, and pydefect 0.10.1 for the correction", "known_error": "Twelve levels of V to Ni in five semiconductors, none an oxide or halide, lay 0.2 eV too near the valence band on average and up to 0.75; those tests had no relaxation in the hybrid."}, "notes": ["Where Fe has a partly filled d or f shell, its levels are less sure, since its starting structures and spins are r²SCAN's, and a hybrid too can misplace such a shell.", "Only the nearest neighbours are listed, so longer bonds may be left out.", "The remaining notes are on the crystal's structure and ground state.", "The gap in r²SCAN is typically 20 to 30% too narrow, by our tests."], "caution": "Some of these results are doubtful; see the notes after them.", "values": {"host_band_gap_eV": 2.29, "stable_charges": [0, -1], "transition_levels": [{"charges": "0/-1", "above_valence_band_eV": 0.77, "below_conduction_band_eV": 1.53}], "capture_of_a_carrier": {"charge_before": 0, "captures": "electron", "zero_phonon_line_eV": 1.53, "relaxation_energy_eV": 0.12, "mean_phonon_energy_meV": null, "huang_rhys_factor": null, "classical_barrier_to_nonradiative_capture_eV": null, "emission_peak_if_radiative_eV": 1.41, "emission_width_at_300_K_eV": 0.18}}, "structure": {"cell": {"a": 5.46}, "sites": [["Ga", "3c", 0, 0.5, 0.5], ["Al", "1a", 0, 0, 0], ["P", "4e", 0.25, 0.25, 0.25]], "relaxed_in": "r²SCAN", "starting_structure": "an ordered model of a disordered alloy, made by putting other elements into a structure from the Materials Project or the Crystallography Open Database and relaxing it with the learned potential PET-OMat"}, "ground_state": {"method": "r²SCAN", "program": "our DFT code", "energy_above_hull_meV_per_atom": 3, "magnetic_order": "none"}, "notes_on_the_results": {"notes": ["Charges from +3 to −3 were calculated, in a supercell of 48 atoms whose images lie 9.5 Å apart. There, at one mean-value k-point, away from Γ, VASP relaxed 33 defect structures with PBEsol, and then, with r²SCAN, the best at each charge that the defect held. A relaxation stops, often at its first step in the second functional, once it is predicted to gain under 4 meV more in the first or 8 meV in the second, and that gain is counted. One that runs out of steps may have up to 50 meV left. The size correction (after Kumagai and Oba) uses a static permittivity of 10.9.", "VASP then relaxed the perfect cell and six of the defect's structures in HSE06, on the same lattice. The perfect cell's atoms hardly moved. The valence-band top is the perfect cell's highest level, moved by r²SCAN's step from its k-point to the true top, and the gap of 2.3 eV is HSE06's by our DFT code.", "With r²SCAN, VASP also ran the states that are stable or nearly so in a larger supercell, of 96 atoms whose images lie 13.4 Å apart, but at a charge of +1, a carrier that was held in the first cell didn't stay localised there. So they all keep the first cell's energies, of which that state's is less sure than usual.", "As the Fermi level rises through the gap, the defect's charge goes from 0 to −1. (0/−1) lies 0.77 eV above the valence-band top and 1.53 eV below the conduction-band bottom. No positive state was found to be stable in the gap (though the crossing (+1/0) lies only 0.46 eV inside the valence band).", "Counting from the valence-band top, the study from r²SCAN's energies, in the same gap, has (0/−1) at 1.04 eV; (−1/−2) at 2.17 eV.", "At a charge of −1, with four unpaired electrons and 96% of the atoms' spin on one Fe, it has 4 P at 2.37 Å, where Ga had 4 P at 2.36 Å. At a charge of 0, with five unpaired electrons and 88% of the atoms' spin on one Fe, it has 4 P at 2.36 Å, where Ga had 4 P at 2.36 Å.", "The defect's own relaxation in HSE06 gained 0.12 eV at +3, 0.27 eV at +2, 0.05 eV at +1, 0.01 eV at 0, 0.05 eV at −1 and 0.05 eV at −2.", "At a charge of 0 the defect can capture an electron from the conduction-band bottom, which frees 1.53 eV. The atoms then move, by 0.9 amu^½ Å in mass-weighted distance, and give 0.12 eV to phonons, so the emission peaks at 1.41 eV. Of that relaxation, 0.05 eV is the correction for the cell's size, mostly for the ions' polarisation beyond it. The motion and its forces are only those within the cell. They relax too little within the cell for the phonons' energy to be told from noise, but by a classical estimate the band is 0.18 eV wide at half its height at 300 K. As it came, that energy is 39 meV, for a Huang–Rhys factor of 3.0, which is only for information. The two states' parabolas cross 4.3 eV up, which is the classical barrier to capture without light. Any error in HSE06's gap passes into these energies. This isn't the light of a transition within Fe's own d or f shells, which wasn't calculated. With so little relaxation the barrier can't be told from noise either. In our one test, HSE06 put the emission of C in GaN 0.6 eV too low."]}, "run_times": {"this_property": ["Our DFT code, r²SCAN single point (8 atoms, 54 k-points): 4 s on 4 vCPUs (AMD EPYC).", "Our DFT code, HSE06 single point with band energies (8 atoms, 54 k-points, bands at 2 k-points): 17 s on 16 vCPUs (AMD EPYC).", "Our DFT code, r²SCAN single point with band energies (8 atoms, 108 k-points, bands at 4 k-points): 5 s on 4 vCPUs (AMD EPYC).", "Our DFT code, r²SCAN DFPT Γ-point phonons, permittivity and Born charges with their ground state (8 atoms, 5×5×5 k-mesh, 5×5×5 k-mesh for the density and further k-points of its own for the field's response): 19 s on 16 vCPUs (AMD EPYC).", "pydefect, finite-size charge corrections, 48 runs: 1 to 3 s each on 4 vCPUs, summing to 1.8 min.", "Its runs, timed or not, include those on the perfect crystal, and the semilocal search for the defect's structures."]}}